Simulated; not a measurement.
{"formula": "KEu2Si4O10F", "space_group": "P2_1/c", "property": "magnetic ordering temperature, exchange couplings and magnons", "method": {"name": "r²SCAN+U (U = 5.4 eV on Eu) linear response, with a classical Monte Carlo", "program": "The DFT code and UppASD 6.0.2", "known_error": "It gave 0.5 to 2.9 times the measured one, and came within a quarter for none."}, "notes": ["These values belong to the calculated collinear order, which may well not be the real one, and another order would have others.", "The spins are turned slightly, with all the electrons free to relax, and the energy is mapped on E = −Σ J e·e over pairs of unit vectors, so a positive J favours parallel spins.", "The Curie–Weiss temperature is much rougher than an ordering temperature, and can have the wrong sign where couplings compete.", "A coupling's neighbours are the number of such pairs that an atom of its first site has, on average.", "With the same couplings, quantum spins S would have mean-field and Curie–Weiss temperatures (S + 1)/S times as large as these classical ones.", "The model leaves out the spins' dipolar energy, which matters where they order at a few kelvin.", "With a U the couplings and magnons may still be too strong. Classical spins order too low, which can hide that in the temperature.", "An element's sites are numbered as they come in the structure.", "The remaining notes are on the crystal's structure and ground state.", "r²SCAN can make the volume of a compound of divalent Eu 5% too small.", "r²SCAN puts europium's filled 4f states too high, so the real gap may be much wider than r²SCAN's.", "r²SCAN can choose the wrong magnetic order, or give one to a crystal that really has none."], "caution": "Some of these results are doubtful; see the notes after them.", "structure": {"cell": {"a": 11.474, "b": 8.412, "c": 12.881, "beta": 123.36}, "sites": [["K", "4e", 0.1044, 0.2183, 0.073], ["Eu", "4e", 0.4186, 0.221, 0.9601], ["Eu", "4e", 0.4332, 0.0202, 0.7208], ["Si", "4e", 0.1238, 0.5343, 0.2427], ["Si", "4e", 0.1926, 0.5229, 0.9172], ["Si", "4e", 0.2474, 0.6556, 0.7319], ["Si", "4e", 0.2557, 0.6221, 0.5046], ["O", "4e", 0.027, 0.5432, 0.8615], ["O", "4e", 0.1247, 0.5621, 0.3695], ["O", "4e", 0.1258, 0.7098, 0.1888], ["O", "4e", 0.2056, 0.5779, 0.5983], ["O", "4e", 0.2157, 0.5163, 0.8024], ["O", "4e", 0.2474, 0.0744, 0.7643], ["O", "4e", 0.2641, 0.127, 0.5046], ["O", "4e", 0.2679, 0.6835, 1.0012], ["O", "4e", 0.4001, 0.5414, 0.5454], ["O", "4e", 0.403, 0.7198, 0.8102], ["F", "4e", 0.4277, 0.1878, 0.2866]], "relaxed_in": "r²SCAN", "starting_structure": "a measured one from the Crystallography Open Database"}, "values": {"curie_temperature_K": 2.7, "mean_field_temperature_K": 7.2, "curie_weiss_temperature_K": 7.2, "model_keeps_the_order": true, "magnon_bandwidth_meV": 0.98, "mean_spins_with_what_they_induce_μB": {"Eu1": 7.0, "Eu2": 7.0}, "chief_couplings": [{"pair": "Eu1–Eu2", "distance_Å": 3.6, "neighbours": 1, "J_meV": 0.88}, {"pair": "Eu1–Eu2", "distance_Å": 3.93, "neighbours": 1, "J_meV": 0.49}, {"pair": "Eu1–Eu2", "distance_Å": 4.03, "neighbours": 1, "J_meV": 0.21}, {"pair": "Eu1–Eu2", "distance_Å": 4.36, "neighbours": 1, "J_meV": 0.13}, {"pair": "Eu1–Eu1", "distance_Å": 4.03, "neighbours": 1, "J_meV": 0.04}, {"pair": "Eu1–Eu1", "distance_Å": 4.95, "neighbours": 1, "J_meV": 0.11}, {"pair": "Eu2–Eu2", "distance_Å": 4.4, "neighbours": 2, "J_meV": 0.04}]}, "ground_state": {"method": "r²SCAN", "program": "dft", "energy_above_hull_meV_per_atom": 0, "magnetic_order": "ferromagnetic", "kind_of_order_is_decided_in_this_method": false}, "notes_on_the_results": {"notes": ["Europium's couplings are weak, so they can be sensitive to the PAW data, to the U, and to the orbitals on which that acts, which here are orthogonalised pseudo-atomic ones.", "In this calculation it is an insulator.", "All of one atom's couplings add up to: Eu1 +1.90, Eu2 +1.81 meV. The model fades them out between 7 and 14 Å, and each sum is of the faded ones, though the chief couplings are given whole.", "In the model this order is stable against every small turn, so no spiral, canting or other order lies lower.", "In one direction its order has next to no stiffness, since its layers or chains are hardly coupled or since couplings cancel, and a lone layer or chain of such spins never quite orders. So the Monte Carlo's figure is only an estimate: the temperature at which the order spreads across the finite sample that was simulated, or across one of its layers. Whether and where the real crystal orders would depend on its anisotropy and on quantum fluctuations, which are left out.", "The magnons are from linear spin-wave theory without anisotropy, and the long waves' energy doesn't go as the square of their wavevector, so no stiffness is given for them.", "The response is on a k-mesh of 24 points, with a smearing of 0.05 eV.", "The remaining notes are on the crystal's structure and ground state.", "Going by its formulas, the lowest mixture of competing phases holds more trivalent Eu than the crystal does. r²SCAN binds that ion too weakly, and so puts the crystal too low against that mixture.", "The magnetic order is undecided, since the lowest states are too close to rank with confidence."]}, "run_times": {"this_property": ["r²SCAN+U single point (72 atoms, 24 k-points, spin-polarised, light settings): 41 s on 16 vCPUs (Intel Xeon).", "r²SCAN+U single point with exchange couplings (72 atoms, 24 k-points, spin-polarised): 13 min on 16 vCPUs (Intel Xeon).", "UppASD, classical Heisenberg Monte Carlo temperature scan with the model's ground state and spin waves (8 spins and 352 couplings per cell, supercells of some thousands of spins): 4.8 min on 2 vCPUs (AMD EPYC).", "Together these used 3.7 vCPU-hours."]}}